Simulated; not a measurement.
{"formula": "LiAg5Br8", "space_group": "I-4", "property": "plasma frequency and Fermi velocity", "method": {"name": "r²SCAN+rVV10", "program": "The DFT code and BoltzTraP2 26.3.1", "known_error": "In our tests on 28 metals, its plasma frequencies missed the measured ones by 13% in the median and were mostly too high, most of all in the magnets Fe and FeSn, at 1.7 and 2.6 times the measured."}, "notes": ["BoltzTraP2 interpolated the bands from 242 irreducible k-points. The sums over the Fermi surface are at 300 K, without spin–orbit coupling. The plasma frequency is Drude's, unscreened. All electrons are taken to have one mean free path λ, which isn't calculated. Correlations that make electrons heavier are left out."], "caution": "The crystal's structure or ground state is in some doubt; see the notes after the results.", "structure": {"cell": {"a": 9.167, "c": 8.322}, "sites": [["Li", "2a", 0, 0, 0], ["Ag", "2c", 0, 0.5, 0.25], ["Ag", "8g", 0.2268, 0.2501, 0.6301], ["Br", "8g", 0.042, 0.2271, 0.365], ["Br", "8g", 0.0403, 0.2628, 0.8952]], "relaxed_in": "r²SCAN+rVV10", "starting_structure": "a calculated one from the Alexandria database"}, "values": {"plasma_frequency_eV": 1.93, "rms_fermi_velocity_1e5_m_per_s": 2.44, "resistivity_times_mean_free_path_1e-16_ohm_m2": 34.6, "lowest_plasma_frequency_eV": 1.22, "highest_plasma_frequency_eV": 2.2, "resistivity_times_mean_free_path_along_best_axis_1e-16_ohm_m2": 26.6, "resistivity_times_mean_free_path_along_worst_axis_1e-16_ohm_m2": 85.6}, "ground_state": {"method": "r²SCAN+rVV10", "program": "dft", "energy_above_hull_meV_per_atom": 22, "magnetic_order": "none"}, "notes_on_the_results": {"notes": ["The plasma frequency is 2.20 eV in the ab plane and 1.22 along c, with a root mean square of 1.93. On their own k-mesh, these sums have 0.60 states per eV and atom at the Fermi level.", "The resistivity times λ is 26.6 × 10⁻¹⁶ Ω m² in the ab plane and 85.6 along c, with a harmonic mean of 34.6.", "The remaining notes are on the crystal's structure and ground state.", "The ground state's Fermi level lies about 0.3 eV below a gap of about 2.1 eV, with 2 holes between them for every 14 atoms.", "By the formula's charges, there are holes on its Ag or its anions, which r²SCAN+rVV10 may spread too far. So the real crystal may have moments or a gap, as most other salts with such holes do in our calculations."]}, "run_times": {"this_property": ["r²SCAN+rVV10 single point with band energies, 5 runs (14 atoms, 5×5×5 k-mesh): from 8 s (bands at 36 k-points) to 2.3 min (bands at 320 k-points) on 16 vCPUs, summing to 4.1 min.", "BoltzTraP2, band interpolation and Boltzmann transport, 3 runs (14 atoms, 6 bands): from 2 s (36 irreducible k-points) to 3 s (242 irreducible k-points) on 4 vCPUs (AMD EPYC), summing to 7 s.", "Together these used 66 vCPU-minutes."]}}